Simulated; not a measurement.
{"formula": "Y2CSe", "space_group": "R-3m", "property": "band gap under pressure", "method": {"name": "r²SCAN, from cells of slightly less and more volume with the shape and atoms relaxed, at 0 K", "program": "dft", "known_error": "In our tests of r²SCAN on nine mostly stiff crystals without moments, the gap's dE/d ln V was on average 1.0 eV from the measured one and its dE/dP 7 meV per GPa, though a soft crystal's error per GPa can be many times that."}, "caution": "The crystal's structure or ground state is in some doubt; see the notes after the results.", "values": {"gap_slope_with_pressure_meV_per_GPa": -26.3, "gap_slope_with_log_volume_eV": 2.71, "least_direct_gap_slope_with_log_volume_eV": 2.68, "hydrostatic_bulk_modulus_GPa": 103}, "structure": {"cell": {"a": 3.77, "c": 19.7}, "sites": [["Y", "6c", 0, 0, 0.2658], ["C", "3a", 0, 0, 0], ["Se", "3b", 0, 0, 0.5]], "relaxed_in": "r²SCAN", "starting_structure": "a calculated one from the Alexandria database"}, "ground_state": {"method": "r²SCAN", "program": "dft", "energy_above_hull_meV_per_atom": 0, "band_gap_eV": 0.1, "magnetic_order": "none"}, "notes_on_the_results": {"notes": ["With 1% less and more volume (steps of 0.01 in ln V), and the shape and atoms relaxed, the pressure changes by +1.05 and −1.01 GPa, which is a bulk modulus of 103 GPa. Each 1% of volume changes a by 0.33% and c by 0.33%.", "The r²SCAN gap changes by −28 meV when squeezed and by +26 meV when stretched, so dE/d ln V is 2.71 eV and dE/dP is −26.3 meV per GPa.", "The least direct gap changes by −28 meV when squeezed and by +25 meV when stretched, so its dE/d ln V is 2.68 eV and its dE/dP is −26.1 meV per GPa.", "The remaining notes are on the crystal's structure and ground state.", "In r²SCAN, a gap as narrow as this crystal's is often half the real one, or less."]}, "run_times": {"this_property": ["r²SCAN relaxation in a fixed cell, 5 runs (4 atoms, 2,916 k-points): from 8 s (1 step) to 17 s (3 steps) on 16 vCPUs (AMD EPYC), summing to 54 s.", "r²SCAN single point with band energies, 3 runs (4 atoms): from 7 s (256 k-points, bands at 154 k-points) to 16 s (578 k-points, bands at 300 k-points) on 4 vCPUs (AMD EPYC), summing to 33 s.", "Together these used 17 vCPU-minutes."]}}